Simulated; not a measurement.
{"formula": "Ca(HSeO3)2·H2O", "space_group": "P-1", "property": "large polarons", "method": {"name": "r²SCAN, by Fröhlich's model and Feynman's solution of it, from the band masses, the Born charges and the vibrations at Γ", "program": "dft", "known_error": "In our tests on six simple semiconductors and halides, the electrons' coupling lay within 20% of the value that follows from measurements in five (listed by Devreese, arXiv:cond-mat/0004497) and was half of it in CuCl (whose measured phonon we took from memory), and holes, edges of d or f bands and compounds of Pb, Bi or Po weren't tested."}, "notes": ["Spin–orbit coupling is left out. Where an edge is made of the levels of Se, other than s levels, it can change that carrier's mass severalfold, and the other values change with the mass.", "Masses are in electron masses, at the polar phonons' energy from each band edge, and α is the Fröhlich coupling. The model leaves out short-range forces, which can trap a carrier whatever its α.", "Here k is in the reciprocal vectors of the cell that is given.", "The remaining notes are on the crystal's structure and ground state.", "The gap in r²SCAN is typically 20 to 30% too narrow, by our tests."], "structure": {"cell": {"a": 6.736, "b": 6.946, "c": 7.387, "alpha": 71.78, "beta": 89.44, "gamma": 88.43}, "sites": [["Ca", "2i", 0.1213, 0.2724, 0.4255], ["H", "2i", 0.0139, 0.0438, 0.1546], ["H", "2i", 0.2937, 0.7116, 0.0133], ["H", "2i", 0.3266, 0.9308, 0.8831], ["H", "2i", 0.4658, 0.7404, 0.763], ["Se", "2i", 0.1364, 0.3204, 0.9001], ["Se", "2i", 0.3438, 0.7529, 0.4617], ["O", "2i", 0.0938, 0.579, 0.1493], ["O", "2i", 0.1076, 0.1573, 0.1414], ["O", "2i", 0.1442, 0.1429, 0.7859], ["O", "2i", 0.1904, 0.9155, 0.5214], ["O", "2i", 0.2079, 0.5442, 0.543], ["O", "2i", 0.3953, 0.7989, 0.9346], ["O", "2i", 0.4731, 0.2894, 0.3549]], "relaxed_in": "r²SCAN", "starting_structure": "a calculated one from the Materials Project"}, "values": {"electron_frohlich_coupling": 4.22, "electron_polaron_binding_meV": 274, "electron_polaron_mass_m_e": 5.6, "hole_frohlich_coupling": 8.91, "hole_polaron_binding_meV": null, "hole_polaron_mass_m_e": null, "mean_longitudinal_polar_phonon_meV": 61}, "ground_state": {"method": "r²SCAN", "program": "dft", "energy_above_hull_meV_per_atom": 0, "magnetic_order": "none"}, "notes_on_the_results": {"notes": ["ε∞ is 2.84 and ε₀ is 6.21, and 1/ε∞ − 1/ε₀, as a mean over directions, is 0.191. The longitudinal polar modes that screen most lie between 29 and 140 meV. One mean stands for them only roughly.", "Electrons, at a point near k = (0.44, 0.07, 0.44): the conductivity mass is 1.7, and α uses ⟨√m⟩² = 1.9. Summed over the polar modes, α is 4.22, and with a mean phonon of 61 meV the length √(ħ/2mω) is 5.7 Å. The polaron is bound by 274 meV, and its mass is 5.6. With the band's anisotropy, the coupling adds to the polaron's mass, to first order, as α = 4.90 would in a round band. By direction and band, the masses run from about 1.1 to 6.2 or more, so one mass stands for them only roughly. So heavy a carrier, with so short a length, may really be a small polaron, which this model doesn't describe.", "Holes, at the zone-boundary point k = (0, 0.5, 0.5): the conductivity mass is 8.7, and α uses ⟨√m⟩² = 8.7. Summed over the polar modes, α is 8.91, and with a mean phonon of 61 meV the length √(ħ/2mω) is 2.7 Å. The polaron is bound by 690 meV, and its mass is 750. With the band's anisotropy, the coupling adds to the polaron's mass, to first order, as α = 11.16 would in a round band. By direction and band, the masses run from about 3.5 to 27 or more, so one mass stands for them only roughly. The polaron's binding and mass count as no value, since so strongly coupled a carrier may well trap itself and hop, which a large polaron's model doesn't describe. Many carriers would lie further from the edge than the band was followed, so the conductivity mass and the polaron's mass are rough.", "Each band within 0.12 eV of an edge is calculated out to 0.4 Å⁻¹ from it, and interpolated smoothly between the calculated directions. The conductivity mass is from the carriers' mean squared speed in those bands, by Boltzmann's weights. Their kT is set to two fifths of the phonons' energy, so that a parabolic band's current would be carried at that energy.", "For the coupling and the range of masses, a band is taken as a parabola in each direction, which understates α and the polaron's mass where it flattens further out. Where it doesn't reach the phonons' energy, the parabola is fitted where it comes nearest to that, and is rough. In the coupling, a split-off band counts by its Boltzmann factor at 300 K, or is left out if it's over 0.04 eV away and flat in some direction. A polaron's mass is the conductivity mass times the factor that Feynman's whole solution gives for the ellipsoid that best fits its band."]}, "run_times": {"this_property": ["r²SCAN DFPT Γ-point phonons, permittivity and Born charges with their ground state (28 atoms, 36 k-points, further k-points of its own for the field's response): 1.7 min on 16 vCPUs (Intel Xeon).", "r²SCAN single point with band energies, 3 runs (28 atoms, 36 k-points): from 7 s (bands at 1 k-point) to 50 s (bands at 393 k-points) on 16 vCPUs (Intel Xeon), summing to 75 s.", "Together these used 47 vCPU-minutes."]}}